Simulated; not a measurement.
{"formula": "La2CrO6", "space_group": "C2/c", "property": "electronic permittivity and Born charges", "method": {"name": "HSE06 perturbation theory, with the ions held, on the structure from r²SCAN", "program": "dft", "known_error": "In our tests of HSE06 on 19 crystals without moments, the electronic permittivity was typically 2% from the measured one, and at worst 35% too low."}, "notes": ["The indices and the reflectance, at normal incidence, hold well below the gap and above the vibrations, and the polarisability is by Clausius and Mossotti's relation. A single permittivity is a mean over directions, and the single index and the reflectance follow from the mean electronic permittivity. The principal indices are listed lowest first, and the birefringence is their spread.", "Tensors have x along a and y in the plane of a and b, and a Born tensor is that of the atom at its site's listed position, with a row for each direction of the field. An element's sites are numbered in the structure's order.", "The structure's stability wasn't tested in HSE06.", "The remaining notes are on the crystal's structure and ground state.", "The gap in r²SCAN is typically 20 to 30% too narrow, by our tests."], "structure": {"cell": {"a": 14.443, "b": 4.403, "c": 8.447, "beta": 107.29}, "sites": [["La", "8f", 0.1697, 0.0077, 0.0847], ["Cr", "4e", 0, 0.4581, 0.25], ["O", "8f", 0.0013, 0.2368, 0.4074], ["O", "8f", 0.0978, 0.3329, 0.7976], ["O", "8f", 0.2437, 0.4791, 0.622]], "relaxed_in": "r²SCAN", "starting_structure": "a measured one from the Crystallography Open Database"}, "values": {"electronic_permittivity": 4.18, "refractive_index": 2.04, "principal_refractive_indices": [2.023, 2.047, 2.063], "birefringence": 0.04, "reflectance_below_the_gap": 0.118, "electronic_polarisability_Å3_per_formula_unit": 15.7, "electronic_permittivity_tensor": [[4.09, 0, -0.01], [0, 4.26, 0], [-0.01, 0, 4.19]], "born_charges_e": [{"site": "La", "mean": 4.3, "tensor": [[4.01, -0.11, -0.08], [-0.07, 4.53, -0.47], [-0.08, 0.11, 4.34]]}, {"site": "Cr", "mean": 3.71, "tensor": [[3.54, 0, -0.09], [0, 3.72, 0], [-0.09, 0, 3.87]]}, {"site": "O1", "mean": -1.75, "tensor": [[-1.21, -0.39, 0.36], [-0.39, -1.7, 1.25], [0.36, 1.34, -2.34]]}, {"site": "O2", "mean": -1.66, "tensor": [[-2.28, 1.28, -0.41], [1.2, -1.61, 0.4], [-0.4, 0.4, -1.1]]}, {"site": "O3", "mean": -2.74, "tensor": [[-2.29, -0.24, 0.18], [-0.15, -3.09, -0.23], [0.17, -0.03, -2.84]]}]}, "ground_state": {"method": "r²SCAN", "program": "dft", "energy_above_hull_meV_per_atom": 0, "magnetic_order": "none"}, "run_times": {"this_property": ["HSE06 single point (18 atoms, 24 k-points): 17 s on 16 vCPUs (AMD EPYC).", "HSE06 DFPT permittivity and Born charges with their ground state (18 atoms, 24 k-points): 9.3 min on 16 vCPUs (AMD EPYC).", "Together these used 2.6 vCPU-hours."]}}